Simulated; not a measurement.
{"formula": "Ba2TiIrO6", "space_group": "Fm-3m", "property": "surface energy and work function", "of": {"face": "(1 1 0)", "termination": "half a plane of O, with Ba2TiIrO2 at 1.41 Å beneath it as cut"}, "method": {"name": "r²SCAN on a slab", "program": "dft", "known_error": "In our r²SCAN tests on four faces of Fe and Ni, work functions were 0.25 to 1.0 eV too low, and Fe's mean surface energy matched measurement; other magnets' are untested."}, "notes": ["The slab was started in the crystal's magnetic order, and no other was tried at the face.", "The surface stress is rough: in our test on one face of a metal, it went from 0.8 to 1.9 N/m with the mesh and the thickness.", "The moments are sizes, for each element's outermost atoms, however deep those lie. Each is within a sphere whose radius is about 0.4 of its atom's shortest bond, so a change in that bond at the face changes the value by that alone.", "The cut leaves half of one plane on each side, and a face that ends in a whole plane can have very different values.", "The cut breaks 26.5 Ba–O (2.83 Å), 4.4 Ir–O (2.02 Å) and 4.4 Ti–O (1.98 Å) bonds per nm², for the two new faces together.", "The slab is bare and stoichiometric. A learned potential (PET-OMat) chose its cut and starting positions, from which r²SCAN relaxed it. A reconstruction may have been missed, and no other thickness was tried.", "The values leave out spin–orbit coupling.", "The remaining notes are on the crystal's structure and ground state.", "Without a U, r²SCAN can turn an insulating oxide or halide with moments into a metal.", "The magnetic orders were compared without spin–orbit coupling, which is strong on Ir, and can change which is lowest.", "r²SCAN can give a metal moments that are too large, or that the real one lacks, and can choose the wrong order."], "caution": "The crystal's structure or ground state is in some doubt; see the notes after the results.", "values": {"surface_energy_J_per_m2": 1.38, "work_function_eV": 4.86, "tensile_surface_stress_averaged_over_directions_N_per_m": 0.3, "outer_atoms_move_out_from_slab_middle_A": {"O": {"least": -0.28, "greatest": -0.03}}, "moment_within_spheres_of_topmost_atoms_μB": {"Ir": 0.42}, "their_moment_within_spheres_in_the_crystal_μB": {"Ir": 0.44}}, "structure": {"cell": {"a": 8.003}, "sites": [["Ba", "8c", 0.25, 0.25, 0.25], ["Ti", "4a", 0, 0, 0], ["Ir", "4b", 0.5, 0.5, 0.5], ["O", "24e", 0.2475, 0, 0]], "relaxed_in": "r²SCAN", "starting_structure": "a calculated one from the Alexandria database", "slab": {"atoms": 40, "thickness_A": 11.3, "surface_cell": {"a": 5.66, "b": 8.0, "gamma": 90.0}}}, "ground_state": {"method": "r²SCAN", "program": "dft", "energy_above_hull_meV_per_atom": 10, "magnetic_order": "ferromagnetic"}, "notes_on_the_results": {"notes": ["The remaining notes are on the crystal's structure and ground state.", "The Ir ions lie on a symmetry axis and, by a rough count from the net moment, may have their d level partly filled. Uniform strains that split it led to no clearly lower state, but no run started from a Jahn–Teller distortion that alternates from ion to ion. So r²SCAN could have missed a gap that needs such a distortion, or an order of the orbitals or charges.", "Spin–orbit coupling takes the ground state's largest spin moment from 0.44 to 0.13 μB."]}, "run_times": {"this_property": ["The learned potential PET-OMat, first guess at the structure, which DFT may not use (10 atoms): 9 s on 4 vCPUs (AMD EPYC).", "The learned potential PET-OMat, screening and relaxations of candidate slabs, 4 runs (at most 96 atoms): from 35 s (1 face) to 1.8 min (8 faces) on 16 vCPUs, summing to 3.8 min.", "r²SCAN relaxation in a fixed cell, 3 runs (spin-polarised, cell with vacuum): from 81 s (30 atoms, 49 k-points, 6 steps) to 4.1 min (60 atoms, 28 k-points, 7 steps) on 16 vCPUs (Intel Xeon), summing to 8.3 min.", "r²SCAN single point, 6 runs (spin-polarised): from 49 s (10 atoms, 1,700 k-points) to 4.2 min (60 atoms, 60 k-points, cell with vacuum) on 16 vCPUs (Intel Xeon), summing to 13 min.", "Together these used 6.6 vCPU-hours.", "These runs were for 3 cuts of its faces together."]}}